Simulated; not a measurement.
{"property": "core-level binding energies and their shifts (XPS)", "surface": "hydroxylated bixbyite In₂O₃(111), with 3.4 bridging OH per nm²", "species": "What this step leaves on the surface.", "step": "Surface group's replacement, on hydroxylated bixbyite In₂O₃(111), with 3.4 bridging OH per nm²: N₂H₄ replaces a surface OH with NHNH₂, releasing H₂O", "equation": "OH* + N₂H₄ → NHNH₂* + H₂O", "notation": "A star marks what is bound to the surface.", "molecules": ["N₂H₄, hydrazine", "H₂O, water"], "structure_from": "r²SCAN+rVV10 in our DFT code relaxed it, after a search with a learned potential. In that functional the step's energy is -0.32 eV, where a negative one is downhill. That doesn't show that the step occurs, and the product may have lower forms.", "series": ["Core levels after a step on several surfaces: N₂H₄ replaces a surface OH with NHNH₂, releasing H₂O, changing the surface", "Core levels after a step on hydroxylated bixbyite In₂O₃(111), with 3.4 bridging OH per nm²: HY replaces a surface OH with Y, releasing H₂O, changing the molecule HY"], "slab": "The slab was cut from the bulk crystal, with 3 trilayers, of which the lowest is held. Water was split on it, at places that were sought with the learned potential PET-MAD and ranked in r²SCAN+rVV10. Its back has the same ending, which is held too. Here its cell has 77 O, 48 In, 14 H and 2 N in all, on 1.78 nm², which makes 0.56 of the added species per nm².", "definition": "A binding energy is the energy that takes one electron out of that atom's core shell, with the other electrons relaxed and the nuclei held, as in the main line of an X-ray photoelectron spectrum (XPS). It counts from the clean face's vacuum level, with the substrate's own lines held where they are on the clean face, as spectra are aligned in practice. A measured spectrum counts from the sample's Fermi level, and so lies several eV lower, so it's the distances between the lines here, the substrate's included, that compare with one. A shift is this line less the other, so that a positive one is a higher binding energy. Its initial-state part is the change in the depth of the shell's Kohn–Sham level without a hole, and its final-state part is the rest, which is negative where the hole is better screened. Satellites, multiplets and vibrations are left out.", "method": "Plane-wave PAW DFT in VASP 6.6.1, in r²SCAN, HSE06 and PBEsol, all on that one structure, with a cutoff of 450 eV, real-space projectors, Gaussian smearing of 0.05 eV, the Γ point, and the Coulomb kernel cut off across the vacuum. The PAW files are O, In_d, H and N_GW. Each energy is the difference of two self-consistent total energies, with and without the hole (ΔSCF). The hole is spherical and has no spin, and the rest of the core is frozen. The runs have no spin. The electron leaves the slab. Our own classical correction turns the thin slab, with a hole in every cell, into a thick solid with one hole. It treats the hole as a charge in a layered dielectric (after Komsa and Pasquarello, Phys. Rev. Lett. 110, 095505, 2013), whose permittivity is the slab's own answer to a field in r²SCAN. With a hole the bands' fillings are held, with few or no empty bands, so VASP's warnings of too few bands and of their order are expected. The energy is minimised until a step gains under 3 meV, or for at most 16 steps (twice, if those still gain over 30), in PBEsol from the ground state's orbitals, and then in each other functional from the last one's. That aims at the state which grows out of the ground state, though where the hole pulls an empty level down, electrons can drift into it. Charges are Bader's, from critic2, and count the hole's own. They're only a rough guide to a shift, since a hole makes its atom's basin swell, and the border between two atoms of one element moves easily. So a species' gain of Bader electrons overstates what the hole draws from the slab, most of all where its atom is bonded to the surface. A bond here is a distance within about 0.4 Å of the sum of two covalent radii.", "scale": "The calculation gives only differences, so each functional is made to match one measured line of each element, which no shift depends on: N 1s at 405.52 eV in NH3 gas (as given by Jana and Herbert, 2023); In 3d5/2 at 443.9 eV from the Fermi level in indium (as given by the X-Ray Data Booklet), with HSE06 made to match r²SCAN on InMe3 gas instead; O 1s at 539.9 eV in H2O gas (as given by Ozaki et al., 2016). ", "known_errors": "Our lab check was on OH, water and small molecules on oxides, half of them on TiO₂. r²SCAN missed 14 measured shifts between two lines of one element in one sample by 0.30 eV on average, or 11% of their mean size (HSE06 by 0.31 eV and PBEsol by 0.29 eV), and by 1.1 at most, and had the right sign in 14 of the 14 of 0.2 eV or more. It missed 4 distances between lines of unlike elements by 0.34 eV on average, or 0.16% (HSE06 by 0.26 eV and PBEsol by 0.53 eV), and by 0.5 at most. That met our own marks. The scale of In is set in a metallic crystal, and carries over to other materials less well. On such scales r²SCAN's binding energies of gases were off from measurements by -0.1 to +0.1 eV for Sn, -1.2 to -0.3 eV for Ti, -1.1 to -0.3 eV for Cr, +0.3 to +0.4 eV for Fe and +0.2 to +0.9 eV for Co (at most 0.3%), and no other element was tested. A distance between such a line and another element's has that error too, and shifts between like compounds should be surer. On the molecules by which we chose the PAW files, r²SCAN's shifts differed on average from those of all-electron PySCF, whose whole core relaxes, by 0.04 eV for N (1%; 8 molecules; 0.02 eV in the final-state part alone), 0.04 eV for In (2%; 3 molecules; 0.08 eV in the final-state part alone) and 0.03 eV for O (2%; 8 molecules; 0.05 eV in the final-state part alone). In tests on a few insulators and semiconductors, a line moved by 0.03 eV on average and 0.16 at most with the holes twice as far apart, at the same coverage (21 holes, in PBEsol); by 0.03 eV on average and 0.10 at most with a thicker slab (9 holes, in PBEsol); by 0.01 eV on average and 0.08 at most with a finer k-mesh (15 holes, in PBEsol); by 0.03 eV on average and 0.13 at most with a cutoff of 600 eV and exact projectors (9 holes, in r²SCAN). Between our thin slabs of one compound, the distance of the substrate's own lines from each other varies by up to about 0.4 eV (0.7 in SrTiO₃). No shift of a surface species from a free molecule was checked against measurements, and such a one also has the error of the face's vacuum level. The lines are for this coverage, and include the field of the species in the other cells. In three PBEsol tests outside metals, a quarter of the coverage moved a line by 0.14 to 0.37 eV, or 14 to 27% of the species' change to the vacuum level. A line also depends on its structure: bonds 0.02 Å shorter moved one molecule's Hf 4f by 0.22 eV.", "substrate": {"about": "Its own lines are of a hole on one atom near the clean slab's middle, which is only 4 Å under its outermost atoms, moved by their initial-state shifts to the mean of that element's atoms there.", "binding_energy_eV": {"In 3d5/2": {"r²SCAN": 448.24, "HSE06": 448.26, "PBEsol": 448.19}, "O 1s": {"r²SCAN": 533.87, "HSE06": 533.83, "PBEsol": 534.06}}, "standard_deviation_of_those_atoms'_levels_in_r²SCAN_eV": {"In": 0.26, "O": 0.22}, "electronic_permittivity_in_the_slab's_middle_in_r²SCAN": 4.3, "change_of_the_vacuum_level_from_the_clean_face's_in_r²SCAN_eV": -0.29}, "lines": [{"line": "N 1s", "atom": "N1", "which_is": "N in H3N2, bonded to H and N, and to 2 In of the surface", "atoms_like_it_with_itself": 1, "bond_lengths_ang": {"H": [1.02], "N": [1.46], "surface In": [2.35, 2.41]}, "height_over_the_clean_face's_outermost_heavy_atom_ang": 0.1, "binding_energy_eV": {"r²SCAN": 403.3, "HSE06": 403.36, "PBEsol": 403.4}, "shifts": [{"from": "free N2H4's N bonded to 2 H and N", "eV": {"r²SCAN": -2.66, "HSE06": -2.64, "PBEsol": -2.6}, "initial-state_part_in_r²SCAN_eV": 0.19, "final-state_part_in_r²SCAN_eV": -2.85}], "in_r²SCAN": {"bader_charge_without_and_with_the_hole_e": [-0.88, -0.86], "species'_gain_of_bader_electrons_with_the_hole": 0.38, "correction_for_the_hole's_images_already_included_eV": 1.83}}, {"line": "N 1s", "atom": "N2", "which_is": "N in H3N2, bonded to 2 H and N, and to In of the surface", "atoms_like_it_with_itself": 1, "bond_lengths_ang": {"H": [1.02, 1.02], "N": [1.46], "surface In": [2.39]}, "height_over_the_clean_face's_outermost_heavy_atom_ang": 0.4, "binding_energy_eV": {"r²SCAN": 405.18, "HSE06": 405.22, "PBEsol": 405.2}, "shifts": [{"from": "free N2H4's N bonded to 2 H and N", "eV": {"r²SCAN": -0.78, "HSE06": -0.77, "PBEsol": -0.81}, "initial-state_part_in_r²SCAN_eV": 1.46, "final-state_part_in_r²SCAN_eV": -2.24}], "in_r²SCAN": {"bader_charge_without_and_with_the_hole_e": [-0.82, -0.96], "species'_gain_of_bader_electrons_with_the_hole": 0.31, "correction_for_the_hole's_images_already_included_eV": 1.85}}, {"line": "In 3d5/2", "atom": "In3", "which_is": "surface In bonded to 5 O, and to N of the species", "atoms_like_it_with_itself": 3, "bond_lengths_ang": {"O": [2.12, 2.13, 2.21, 2.23, 2.24], "species N": [2.39]}, "height_over_the_clean_face's_outermost_heavy_atom_ang": -1.7, "binding_energy_eV": {"r²SCAN": 448.56, "HSE06": 448.58, "PBEsol": 448.49}, "shifts": [{"from": "the substrate's own line", "eV": {"r²SCAN": 0.32, "HSE06": 0.33, "PBEsol": 0.31}, "initial-state_part_in_r²SCAN_eV": 0.25, "final-state_part_in_r²SCAN_eV": 0.07}], "in_r²SCAN": {"bader_charge_without_and_with_the_hole_e": [1.9, 2.32], "range_of_the_like_atoms'_initial-state_shifts_from_this_one_eV": [-0.1, 0.03], "correction_for_the_hole's_images_already_included_eV": 1.67}}], "agreement_of_the_functionals": {"shifts_whose_sign_they_agree_on": 3, "shifts_whose_sign_they_disagree_on": 0, "their_mean_span": "0.04 eV, or 3% of the shifts' mean size"}, "clean_face's_top_atoms'_binding_energies_in_r²SCAN_eV": ["In bonded to 6 O, 1.2 Å deep: 448.66", "In bonded to 5 O, 1.3 Å deep: 448.44", "In bonded to 5 O, 1.7 Å deep: 448.78"], "structure": {"about": "In Å, with z along the outward normal. The atoms with lines are numbered, and the rest of the species and the slab's nearest atoms follow.", "cell_ang": [[14.324, 0.0, 0.0], [-7.162, 12.405, 0.0], [0.0, 0.0, 21.0]], "atoms": ["N1 0.00 0.00 0.00", "N2 0.08 -1.44 0.27", "In3 0.17 -2.67 -1.77", "H -0.07 0.47 0.90", "H -0.72 -1.72 0.84", "H 0.92 -1.66 0.80", "O -1.61 -1.57 -2.06", "O 1.89 -3.67 -1.02", "O -0.45 -4.79 -1.95", "O -0.03 -2.76 -3.99", "O 1.70 -1.13 -2.31", "In 1.75 0.79 -1.35", "In -1.79 0.62 -1.49", "O 0.03 1.47 -2.31", "H 3.68 -0.43 0.57", "O 3.55 -0.34 -0.38", "In 3.44 -2.40 -1.70", "In 1.64 -1.46 -4.48", "In -0.15 -4.84 -4.33", "In 1.57 -5.73 -1.47", "In -1.67 -1.31 -4.33", "O 1.79 2.88 -0.75", "O -2.04 2.73 -0.89"]}, "run_times": ["the ground state of a slab in VASP, in PBEsol and then r²SCAN and then HSE06, with its answer to a field (141 atoms): 3,053 s on 16 vCPUs (Intel Xeon).", "a core hole of a slab in VASP, in PBEsol and then r²SCAN and then HSE06, 3 runs (141 atoms): 2,691 to 4,644 s each on 16 vCPUs (AMD EPYC, Intel Xeon)."]}